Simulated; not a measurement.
{"formula": "La5GeSe4", "space_group": "I4/m", "property": "orbital make-up of the electronic states", "method": {"name": "r²SCAN+rVV10, with Löwdin's projections of the states", "program": "our DFT code", "known_error": "In our tests on 61 crystals, our DFT code and VASP agreed within 0.05 eV on a centre and 1 point on a share nine times in ten, but another choice of orbitals often changes a share by 10 to 60% of itself, and typically moves a centre by 0.1 eV, or by 0.3 for an early metal's d and 0.7 for a metal's p."}, "notes": ["Our DFT code projects the states on free atoms' orbitals, made orthogonal by Löwdin's method, and our own script averages over energy, so counts and shares are approximate.", "A shell's centre is the mean energy of the middle 80% of its filled states, over all its element's atoms, and its marks are the means around their 10% and 90% points. Its count includes its share of the bonds, so a formally empty shell has one too.", "Energies are from the Fermi level, and states are counted down to −12 eV, or −17 for La 5d, Ge 4s, Ge 4p and Se 4p. A shell may have gaps between its marks, so its centre is a mean and needn't be a level. Weight in a distant band can pull a mark far out, and the centre too.", "Densities of states are of both spins, and are converged to about 5%, except beside narrow peaks and in dips. Those at the Fermi level are averaged over about 0.1 eV, so beside a steep edge they take in its tail.", "The rest of the states lies in shells that aren't named, such as most elements' outer s, or in no orbital, as between the atoms. Most metals' empty p shells aren't projected on, so their neighbours' counts and shares take in part of that weight.", "The d shell of La is wide enough to take in part of the neighbours' states, so its weight in the filled states and at the Fermi level can be too high.", "The f shell of La is empty in the free atom, so its count is mixed in from other states, and its weight in the filled states and at the Fermi level depends much on the projection.", "These states are calculated without spin–orbit coupling, which would split Se 4p."], "structure": {"cell": {"a": 9.687, "c": 6.114}, "sites": [["La", "2a", 0, 0, 0], ["La", "8h", 0.2052, 0.4013, 0], ["Ge", "2b", 0, 0, 0.5], ["Se", "8h", 0.0994, 0.6987, 0]], "relaxed_in": "r²SCAN+rVV10", "starting_structure": "a calculated one from the Alexandria database"}, "values": {"filled_shells": {"La 5d": {"electrons_per_atom": 2.0, "centre_eV": null, "lower_mark_eV": null, "upper_mark_eV": -0.4}, "La 4f": {"electrons_per_atom": 0.2, "centre_eV": -2.26, "lower_mark_eV": -4.6, "upper_mark_eV": -0.2}, "Ge 4s": {"electrons_per_atom": 1.3, "centre_eV": -7.88, "lower_mark_eV": -8.1, "upper_mark_eV": -7.2}, "Ge 4p": {"electrons_per_atom": 3.0, "centre_eV": -1.65, "lower_mark_eV": -2.3, "upper_mark_eV": -1.2}, "Se 4p": {"electrons_per_atom": 4.5, "centre_eV": -4.3, "lower_mark_eV": -5.1, "upper_mark_eV": -3.7}}, "states_at_the_fermi_level_per_eV_per_atom": 0.46, "mean_states_per_eV_per_atom_in_ranges_from_the_fermi_level": {"−1.5 to 0 eV": 0.3, "−0.3 to 0 eV": 0.39, "0 to 0.3 eV": 0.53, "0 to 1.5 eV": 0.97}, "shares_at_the_fermi_level_percent": {"La 5d": 71, "La 4f": 15, "Se 4p": 5, "Ge 4p": 4, "the rest": 5}, "states_at_the_fermi_level_per_eV_per_atom_of_its_element": {"La 5d": 0.66, "La 4f": 0.14, "Ge 4s": 0.003, "Ge 4p": 0.18, "Se 4p": 0.056}}, "ground_state": {"method": "r²SCAN+rVV10", "program": "our DFT code", "energy_above_hull_meV_per_atom": 1, "magnetic_order": "none"}, "notes_on_the_results": {"notes": ["Part of La 5d lies far down, among the s bands, which pull its lower mark down to −8.6 eV, and can pull its centre too, which comes out at −3.07 eV, so neither is given as a value.", "Within 1.5 eV of the Fermi level the density of states, per eV and atom and averaged over about 0.1 eV, is highest (3.76) at the upper end of that range. Within 1.5 eV of the Fermi level it is lowest (0.092) at −1.15 eV."]}, "run_times": {"this_property": ["Our DFT code, r²SCAN+rVV10 single point with density of states (10 atoms, 7×7×7 k-mesh, 13×13×13 k-mesh for the density of states): 53 s on 16 vCPUs (AMD EPYC)."]}}